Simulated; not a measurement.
{"material": "amorphous Mg₀.₆Hf₀.₄O₀.₈₅N₀.₃₇ on SiGe", "family": "amorphous insulators on silicon, germanium and other cubic channels", "design": {"channel": "SiGe", "host": "Mg", "guest": "Hf", "share": 0.4, "nitrogen": 0.3}, "what": "one cell of amorphous Mg₀.₆Hf₀.₄O₀.₈₅N₀.₃₇", "formula": "Hf22Mg33N20O47", "method": "Quenched from the melt with the learned potential PET-MAD, which also gave the vibrations, and relaxed with its cell in r²SCAN (our DFT code). The gap with vibrations is from one snapshot, so its difference from the gap at rest is noisy. A gap is at Γ. It passes over one filled level for every 20 anions, and up to as many empty ones that are spread over fewer than ten atoms. The optical permittivity is from r²SCAN in VASP.", "check_against_measurements": {"summary": "This method failed its check, against internal photoemission from one group on 12 channels and photoemission from seven groups on silicon. Between channels, a change in the insulator's conduction edge over the channel's valence edge was 0.68 eV off (root mean square), where 0.5 was allowed and predicting no change gives 0.70. A change of insulator was 0.69 eV off for electrons, against 0.64, and 0.87 for holes, against 0.92. Without silica, both were about twice as far off as predicting no change. Against internal photoemission, the conduction edges of insulators other than silica lay 0.5 eV too low on silicon, on average, and 0.5 eV too high on germanium. Barriers for holes were 0.7 eV too high on average, and Al₂O₃'s and HfO₂'s on silicon 0.9 to 2.3 eV too high. Nine of the alloy channels weren't compared, SiGe among them. The channel's gap, which the barrier for electrons subtracts, is unchecked, as are the density, the permittivity and the bonds.", "properties": {}}, "caveats": ["By our own rule, a cell is partly crystallised if its cations' strongest Bragg peak is over half a perfect crystal's. Glassy ones have 0.15 to 0.4 of it, and some lie between.", "The hybrid's gaps of these glasses can miss those of real films by about 2 eV either way. Silica's is 9.9 eV against a measured 8.9 (Afanas'ev and Stesmans, 2000)."], "quench_ps": 13.8, "partly_crystallised": false, "density_g_cm3": 6.282, "optical_permittivity_zz": 4.109, "gap_ev": {"r2scan": 3.247, "hse06": 3.979, "dielectric_dependent_pbe0": 4.649, "dielectric_dependent_pbe0_with_vibrations": 4.472}, "cations": {"Hf": {"anions_around": 5.773, "median_bond_angstrom": 2.126}, "Mg": {"anions_around": 4.485, "median_bond_angstrom": 2.043}}, "largest_force_left_ev_angstrom": 0.042, "structure_from_learned_potential": {"lattice_angstrom": [[11.502, 0.0, 0.0], [0.0, 11.502, 0.0], [0.0, 0.0, 11.502]], "sites_fractional": [["Mg", 0.1986, 0.1648, 0.0451], ["O", 0.0989, 0.6518, 0.4454], ["N", 0.2262, 0.3767, 0.5099], ["O", 0.1173, 0.1507, 0.6815], ["N", 0.6028, 0.3625, 0.1329], ["O", 0.252, 0.3276, 0.0926], ["O", 0.7211, 0.347, 0.3697], ["Mg", 0.018, 0.4187, 0.7614], ["N", 0.0372, 0.2346, 0.0908], ["Mg", 0.3021, 0.7149, 0.419], ["O", 0.49, 0.5556, 0.1576], ["N", 0.4136, 0.9894, 0.766], ["N", 0.6823, 0.5783, 0.5599], ["N", 0.1653, 0.8934, 0.8455], ["Hf", 0.4158, 0.3965, 0.1048], ["O", 0.9774, 0.4685, 0.9282], ["Mg", 0.7172, 0.2277, 0.2084], ["Hf", 0.1389, 0.7276, 0.9289], ["Mg", 0.3636, 0.6795, 0.7504], ["Mg", 0.5967, 0.5816, 0.8016], ["O", 0.5277, 0.7223, 0.7038], ["Mg", 0.5159, 0.9058, 0.4241], ["Mg", 0.9563, 0.5556, 0.0869], ["Hf", 0.0665, 0.463, 0.4588], ["Mg", 0.1949, 0.9853, 0.6922], ["Mg", 0.5529, 0.8847, 0.732], ["Hf", 0.1492, 0.2176, 0.5095], ["Mg", 0.5684, 0.7048, 0.2817], ["N", 0.4887, 0.2037, 0.4786], ["Hf", 0.7781, 0.4364, 0.5367], ["Hf", 0.1171, 0.6964, 0.6202], ["Hf", 0.7392, 0.0437, 0.9354], ["Mg", 0.3268, 0.4478, 0.3821], ["O", 0.0484, 0.0503, 0.4402], ["Mg", 0.2522, 0.4814, 0.6553], ["Mg", 0.7709, 0.3418, 0.7636], ["Hf", 0.6674, 0.5308, 0.0849], ["N", 0.192, 0.8248, 0.3123], ["O", 0.9051, 0.9938, 0.6658], ["O", 0.2998, 0.5944, 0.2988], ["Mg", 0.9122, 0.1618, 0.4276], ["N", 0.7722, 0.1932, 0.0345], ["Hf", 0.796, 0.9608, 0.3195], ["N", 0.6679, 0.9215, 0.0353], ["Mg", 0.1371, 0.3107, 0.222], ["O", 0.1217, 0.5835, 0.0597], ["Hf", 0.3263, 0.936, 0.906], ["N", 0.9539, 0.7582, 0.6508], ["O", 0.7689, 0.0728, 0.4696], ["N", 0.376, 0.9854, 0.3291], ["Mg", 0.898, 0.7813, 0.1071], ["Hf", 0.5124, 0.6193, 0.5599], ["O", 0.2778, 0.0669, 0.5527], ["Hf", 0.6319, 0.2912, 0.9743], ["Hf", 0.8901, 0.849, 0.7903], ["N", 0.394, 0.0033, 0.0631], ["O", 0.3057, 0.6544, 0.5817], ["O", 0.1575, 0.8716, 0.562], ["O", 0.2046, 0.3911, 0.8104], ["Mg", 0.9794, 0.9114, 0.5388], ["O", 0.5691, 0.971, 0.5777], ["O", 0.3489, 0.5162, 0.9804], ["Hf", 0.2057, 0.9696, 0.4149], ["Mg", 0.9409, 0.6952, 0.3851], ["O", 0.1934, 0.6492, 0.7823], ["O", 0.7681, 0.7005, 0.8063], ["O", 0.4082, 0.3409, 0.2733], ["Mg", 0.2333, 0.2288, 0.774], ["Mg", 0.4399, 0.1485, 0.8699], ["Hf", 0.5419, 0.9609, 0.1524], ["Mg", 0.8209, 0.4715, 0.2887], ["O", 0.6144, 0.146, 0.8657], ["O", 0.9137, 0.0173, 0.8922], ["O", 0.8471, 0.4292, 0.1289], ["O", 0.7174, 0.9272, 0.7826], ["Mg", 0.9678, 0.1215, 0.7586], ["O", 0.8939, 0.5315, 0.4287], ["O", 0.1059, 0.4651, 0.2857], ["Hf", 0.1563, 0.6549, 0.2247], ["O", 0.684, 0.5748, 0.2597], ["Mg", 0.8167, 0.6493, 0.6489], ["O", 0.481, 0.7368, 0.4285], ["O", 0.5719, 0.1215, 0.2398], ["Mg", 0.6642, 0.2069, 0.4667], ["O", 0.2237, 0.1796, 0.3423], ["O", 0.8757, 0.8474, 0.419], ["O", 0.3912, 0.768, 0.8942], ["Mg", 0.3845, 0.4057, 0.8394], ["N", 0.9918, 0.3016, 0.488], ["Mg", 0.1769, 0.445, 0.9769], ["O", 0.2645, 0.1222, 0.8983], ["N", 0.4077, 0.2417, 0.7142], ["Hf", 0.5007, 0.3502, 0.6041], ["N", 0.973, 0.786, 0.9437], ["Mg", 0.8397, 0.5617, 0.8788], ["O", 0.8017, 0.6462, 0.0408], ["O", 0.0811, 0.5208, 0.6327], ["N", 0.2454, 0.7633, 0.078], ["O", 0.8568, 0.4794, 0.6969], ["N", 0.6759, 0.3104, 0.6176], ["O", 0.6387, 0.8851, 0.3025], ["O", 0.5769, 0.6424, 0.9681], ["O", 0.1368, 0.0088, 0.1109], ["Hf", 0.9099, 0.3088, 0.0037], ["Hf", 0.4144, 0.1645, 0.3271], ["Mg", 0.5724, 0.4312, 0.3116], ["Hf", 0.4345, 0.0923, 0.6177], ["O", 0.8481, 0.1322, 0.2741], ["Hf", 0.2746, 0.9112, 0.1722], ["O", 0.4523, 0.3005, 0.9572], ["N", 0.4503, 0.5007, 0.706], ["Mg", 0.9719, 0.086, 0.1641], ["O", 0.9727, 0.6719, 0.2189], ["O", 0.8923, 0.9317, 0.1778], ["Mg", 0.7387, 0.0014, 0.6198], ["Mg", 0.6934, 0.7655, 0.9537], ["Hf", 0.4099, 0.6784, 0.0451], ["O", 0.9184, 0.2715, 0.819], ["N", 0.7009, 0.4371, 0.9032], ["Mg", 0.0507, 0.9532, 0.9691], ["O", 0.4722, 0.7934, 0.1673], ["O", 0.4817, 0.4696, 0.4591]]}, "structure_after_r2scan": {"lattice_angstrom": [[11.476, 0.149, -0.055], [0.149, 11.461, 0.074], [-0.055, 0.074, 11.581]], "sites_fractional": [["Mg", 0.207, 0.1604, 0.0492], ["O", 0.0948, 0.6528, 0.4432], ["N", 0.2259, 0.3753, 0.51], ["O", 0.116, 0.1528, 0.6796], ["N", 0.6049, 0.3622, 0.1296], ["O", 0.2546, 0.3253, 0.0945], ["O", 0.7208, 0.3499, 0.3722], ["Mg", 0.0192, 0.4203, 0.762], ["N", 0.0405, 0.2318, 0.0927], ["Mg", 0.3016, 0.7124, 0.4184], ["O", 0.4888, 0.5532, 0.1591], ["N", 0.421, 0.9881, 0.7691], ["N", 0.683, 0.585, 0.5583], ["N", 0.1642, 0.8994, 0.8459], ["Hf", 0.4165, 0.395, 0.105], ["O", 0.9799, 0.4675, 0.93], ["Mg", 0.7162, 0.2255, 0.2033], ["Hf", 0.1442, 0.7291, 0.9284], ["Mg", 0.3607, 0.6787, 0.7502], ["Mg", 0.5924, 0.5774, 0.8064], ["O", 0.5251, 0.7185, 0.707], ["Mg", 0.518, 0.9038, 0.4252], ["Mg", 0.957, 0.5558, 0.0879], ["Hf", 0.0657, 0.465, 0.4568], ["Mg", 0.1882, 0.9837, 0.6885], ["Mg", 0.5579, 0.8805, 0.7298], ["Hf", 0.1489, 0.2178, 0.5089], ["Mg", 0.5711, 0.7087, 0.2839], ["N", 0.4875, 0.2008, 0.48], ["Hf", 0.7766, 0.4398, 0.5366], ["Hf", 0.1154, 0.695, 0.6172], ["Hf", 0.7407, 0.0438, 0.9351], ["Mg", 0.3286, 0.4424, 0.3844], ["O", 0.0477, 0.0535, 0.4373], ["Mg", 0.2519, 0.48, 0.6543], ["Mg", 0.7727, 0.3438, 0.7635], ["Hf", 0.669, 0.5317, 0.0863], ["N", 0.1926, 0.8256, 0.3132], ["O", 0.9061, 0.9972, 0.6644], ["O", 0.2962, 0.5898, 0.3027], ["Mg", 0.9098, 0.1652, 0.4266], ["N", 0.7748, 0.1928, 0.032], ["Hf", 0.7937, 0.9644, 0.3184], ["N", 0.6688, 0.9205, 0.0343], ["Mg", 0.139, 0.3098, 0.2222], ["O", 0.1222, 0.5829, 0.0606], ["Hf", 0.3265, 0.9415, 0.9043], ["N", 0.9536, 0.761, 0.6519], ["O", 0.7677, 0.0747, 0.4678], ["N", 0.3778, 0.9838, 0.3317], ["Mg", 0.8947, 0.7847, 0.1045], ["Hf", 0.5118, 0.6191, 0.5612], ["O", 0.2765, 0.0616, 0.5544], ["Hf", 0.6335, 0.2944, 0.9708], ["Hf", 0.892, 0.8498, 0.7909], ["N", 0.3918, 0.0049, 0.0652], ["O", 0.3041, 0.6543, 0.5814], ["O", 0.1556, 0.8708, 0.56], ["O", 0.2031, 0.3911, 0.811], ["Mg", 0.9782, 0.9133, 0.5376], ["O", 0.5713, 0.9666, 0.5774], ["O", 0.348, 0.516, 0.9802], ["Hf", 0.2049, 0.9694, 0.4134], ["Mg", 0.9362, 0.6965, 0.3812], ["O", 0.1908, 0.6496, 0.7807], ["O", 0.7716, 0.7038, 0.8067], ["O", 0.4132, 0.3403, 0.2742], ["Mg", 0.232, 0.2283, 0.7726], ["Mg", 0.4434, 0.1493, 0.8681], ["Hf", 0.5434, 0.9602, 0.1507], ["Mg", 0.8233, 0.4673, 0.2892], ["O", 0.6168, 0.149, 0.8643], ["O", 0.9139, 0.0187, 0.8901], ["O", 0.847, 0.4289, 0.1284], ["O", 0.7191, 0.9296, 0.782], ["Mg", 0.9674, 0.1229, 0.7574], ["O", 0.8905, 0.5335, 0.4279], ["O", 0.1003, 0.4645, 0.2839], ["Hf", 0.1541, 0.6555, 0.225], ["O", 0.6849, 0.5746, 0.2582], ["Mg", 0.817, 0.6518, 0.6501], ["O", 0.4796, 0.7355, 0.4284], ["O", 0.5743, 0.1189, 0.2395], ["Mg", 0.6631, 0.2111, 0.4658], ["O", 0.2243, 0.1814, 0.3414], ["O", 0.8752, 0.8507, 0.4184], ["O", 0.3767, 0.764, 0.8955], ["Mg", 0.3805, 0.4057, 0.8412], ["N", 0.9908, 0.3041, 0.4849], ["Mg", 0.1746, 0.4436, 0.9778], ["O", 0.2666, 0.1246, 0.8986], ["N", 0.4046, 0.2391, 0.7122], ["Hf", 0.4993, 0.3478, 0.6068], ["N", 0.9765, 0.7868, 0.9454], ["Mg", 0.8394, 0.5613, 0.8801], ["O", 0.8014, 0.6462, 0.0391], ["O", 0.0801, 0.5204, 0.6308], ["N", 0.2439, 0.7588, 0.0834], ["O", 0.8573, 0.4798, 0.6962], ["N", 0.6762, 0.3116, 0.6177], ["O", 0.6398, 0.881, 0.3023], ["O", 0.5753, 0.6451, 0.969], ["O", 0.1391, 0.0056, 0.1119], ["Hf", 0.9129, 0.3068, 0.0044], ["Hf", 0.4162, 0.1621, 0.3279], ["Mg", 0.5713, 0.4345, 0.309], ["Hf", 0.4331, 0.0888, 0.6181], ["O", 0.8493, 0.1348, 0.2735], ["Hf", 0.2792, 0.9057, 0.1744], ["O", 0.4529, 0.2995, 0.9577], ["N", 0.4483, 0.4976, 0.7078], ["Mg", 0.9778, 0.0837, 0.1709], ["O", 0.9705, 0.6741, 0.2174], ["O", 0.892, 0.9334, 0.1797], ["Mg", 0.7389, 0.004, 0.6188], ["Mg", 0.6928, 0.7648, 0.9513], ["Hf", 0.4085, 0.6765, 0.0467], ["O", 0.9218, 0.2727, 0.8211], ["N", 0.7012, 0.4405, 0.9015], ["Mg", 0.051, 0.9551, 0.9711], ["O", 0.4708, 0.7938, 0.1665], ["O", 0.4828, 0.4679, 0.4625]]}, "run_times": ["r²SCAN and HSE06 on the channel's crystal in our DFT code (8 atoms): 40 s on 16 vCPUs (AMD EPYC).", "melt, quench and vibrations of the glass with PET-MAD, 6 runs (122 atoms): 2,078 to 2,417 s each on 4 vCPUs (AMD EPYC).", "r²SCAN relaxation of the glass in our DFT code, 6 runs (122 atoms): 138 to 551 s each on 16 vCPUs (AMD EPYC).", "levels of the glass in our DFT code, once with HSE06 and twice with dielectric-dependent PBE0, 6 runs (122 atoms): 634 to 1,197 s each on 16 vCPUs (AMD EPYC).", "melt and quench of the insulator on the channel with PET-MAD, 10 runs (246 atoms): 871 to 1,387 s each on 16 vCPUs (AMD EPYC, Intel Xeon).", "r²SCAN relaxation of the stack in our DFT code, 10 runs (246 atoms): 248 to 1,042 s each on 16 vCPUs (AMD EPYC, Intel Xeon)."]}